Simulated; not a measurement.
{"formula": "CaZnAsF", "space_group": "P4/nmm", "property": "Seebeck coefficient against doping and temperature", "of": {"carriers": "electrons"}, "method": {"name": "Boltzmann equation at a constant relaxation time, on HSE06's bands with spin–orbit coupling, as our own script fitted them to its levels and r²SCAN's", "program": "The DFT code and BoltzTraP2 26.3.1", "known_error": "In our only tests with gaps over 1 eV in r²SCAN, on three oxides and TiCoSb, whose gaps reach 2.2 eV, it fell short of all 14 measured coefficients, typically by a third. Our checks add no k-points between the lines that a note describes, so a value can occasionally be off by several times what they show, above all where many bands cross near an edge, as in a supercell."}, "notes": ["Each mass is that of one parabolic band with as many electrons and the same conductivity or Seebeck coefficient.", "While one sign of carrier conducts, the coefficient depends on how the relaxation time changes with energy, and not on its length. The second set of values has scattering in proportion to the density of states, which in doped crystals missed measurements by more, nearly always falling short, and sometimes had the wrong sign.", "Doping only moves the Fermi level in the static crystal's bands, which is crude at 10²¹ per cm³. Phonon drag and polarons are left out, and whether the crystal can be so doped or so heated isn't calculated.", "The remaining notes are on the crystal's structure and ground state.", "The gap in r²SCAN is typically 20 to 30% too narrow, by our tests."], "caution": "Some of these results are doubtful; see the notes after them.", "values": {"net_doping_per_cm3": [1e+18, 1e+19, 1e+20, 1e+21], "seebeck_coefficient_microvolt_per_K": {"300 K": [-384, -203, -108, -29], "600 K": [-534, -342, -185, -62], "900 K": [-617, -421, -239, -96]}, "seebeck_coefficient_with_scattering_by_density_of_states_microvolt_per_K": {"300 K": [-312, -129, -37, 2], "600 K": [-421, -230, -94, -9], "900 K": [-502, -307, -144, -26]}, "seebeck_coefficient_by_axis_microvolt_per_K": {"a": {"300 K": [-384, -204, -110, -29], "600 K": [-536, -345, -187, -62], "900 K": [-620, -424, -241, -95]}, "c": {"300 K": [-378, -195, -75, -25], "600 K": [-489, -295, -127, -72], "900 K": [-554, -358, -176, -112]}}, "conductivity_over_relaxation_time_1e18_per_ohm_m_s": {"300 K": [0.093, 0.89, 8.0, 82], "600 K": [0.085, 0.84, 8.2, 78], "900 K": [0.082, 0.82, 8.1, 73]}, "conductivity_over_relaxation_time_by_axis_1e18_per_ohm_m_s": {"a": {"300 K": [0.13, 1.3, 11, 120], "600 K": [0.12, 1.2, 12, 120], "900 K": [0.12, 1.2, 12, 110]}, "c": {"300 K": [0.018, 0.17, 1.2, 2.8], "600 K": [0.013, 0.13, 1.0, 3.5], "900 K": [0.01, 0.098, 0.82, 4.0]}}, "undoped_seebeck_coefficient_microvolt_per_K": {"900 K": -221}, "undoped_seebeck_coefficient_with_scattering_by_density_of_states_microvolt_per_K": {"900 K": -827}, "undoped_seebeck_coefficient_by_axis_microvolt_per_K": {"a": {"900 K": -198}, "c": {"900 K": -1138}}, "undoped_conductivity_over_relaxation_time_1e18_per_ohm_m_s": {"900 K": 0.00013}, "undoped_conductivity_over_relaxation_time_by_axis_1e18_per_ohm_m_s": {"a": {"900 K": 0.00019}, "c": {"900 K": 9.6e-06}}, "undoped_carriers_of_each_sign_per_cm3": {"900 K": 960000000000000.0}, "fermi_level_above_the_conduction_band_bottom_eV": {"300 K": [-0.05, 0.02, 0.14, 0.43], "600 K": [-0.16, -0.04, 0.11, 0.42], "900 K": [-0.31, -0.13, 0.07, 0.39]}, "conductivity_mass_in_electron_masses": {"300 K": [0.3, 0.32, 0.35, 0.34], "600 K": [0.33, 0.34, 0.34, 0.36], "900 K": [0.34, 0.34, 0.35, 0.38]}, "seebeck_mass_in_electron_masses": {"300 K": [0.43, 0.46, 0.85, 0.96], "600 K": [0.68, 0.71, 0.9, 1.1], "900 K": [0.87, 0.88, 0.96, 1.1]}, "highest_power_factor_over_relaxation_time_1e10_W_per_m_K2_s": {"300 K": 12, "600 K": 36, "900 K": 68}, "doping_at_that_power_factor_per_cm3": {"300 K": 3e+20, "600 K": 3e+20, "900 K": 6e+20}, "seebeck_coefficient_at_that_power_factor_microvolt_per_K": {"300 K": -75, "600 K": -113, "900 K": -122}, "with_a_coefficient_of_at_least_100_microvolt_per_K": {"highest_power_factor_over_relaxation_time_1e10_W_per_m_K2_s": {"300 K": 10}, "doping_at_that_power_factor_per_cm3": {"300 K": 1e+20}, "seebeck_coefficient_at_that_power_factor_microvolt_per_K": {"300 K": -101}}, "gap_of_these_bands_eV": 1.84}, "structure": {"origin_choice": 2, "cell": {"a": 3.972, "c": 8.783}, "sites": [["Ca", "2c", 0.25, 0.25, 0.3562], ["Zn", "2a", 0.75, 0.25, 0], ["As", "2c", 0.25, 0.25, 0.8196], ["F", "2b", 0.75, 0.25, 0.5]], "relaxed_in": "r²SCAN", "starting_structure": "a calculated one from the Alexandria database"}, "ground_state": {"method": "r²SCAN", "program": "dft", "energy_above_hull_meV_per_atom": 29, "magnetic_order": "none"}, "notes_on_the_results": {"notes": ["The bands are r²SCAN's, corrected by a fit to HSE06's own levels at 46 k-points. Near the edges the fit misses a point that is left out of it by about 5 meV, on average.", "The bands have a gap of 1.84 eV, against a gap of 1.41 eV in r²SCAN with spin–orbit coupling.", "Within 0.3 eV of their bottom, the conduction bands have minima at Γ (one valley) and at Γ (one valley, 0.15 eV higher).", "The sums count the calculated bands' states within 1.2 eV of the band edges, with BoltzTraP2's limit on the Fermi function's argument (fd._FD_XMAX) set to 60. For the second set, our script finds the mean squared velocity at each energy in bins of 0.005 meV, on up to eight randomly shifted k-meshes.", "BoltzTraP2 interpolated the bands from 642 k-points that symmetry leaves distinct, and misses further points near the edges by about 1 meV. The crystal's lattice planes lie up to 8.8 Å apart, so each k-point near a band edge was put on a line of 12 across the zone, at right angles to those planes. As a check, the sums were repeated with lines of half as many, and with a Fourier series that is smoother from one line to the next, each time with other random shifts. That changes the given tables of Seebeck coefficients and conductivities by 1% or less, with a coefficient's size taken as at least 86 μV/K and at most 500.", "The undoped values hang on the gap, and the coefficient above all on the assumption that electrons and holes have the same relaxation time. At 900 K they hold only for a perfect crystal, since a real one's defects can outnumber so few carriers. At 300 and 600 K so few carriers cross the gap that they aren't given.", "The values without an axis are for grains of all orientations side by side. It can conduct under 5% as well along c as it does at best, so the coefficient there is of little use.", "The highest power factor is sought among the dopings of 10¹⁷ to 10²¹ per cm³ that give the coefficient the carriers' own sign, and leave the Fermi level within 0.5 eV of the gap. At 300 K its coefficient is under 100 μV/K in size, so the carriers' own conduction of heat would leave a poor thermoelectric."]}, "run_times": {"this_property": ["r²SCAN+SOC single point with band energies, 6 runs (8 atoms, 64 k-points): from 9 s (bands at 26 k-points) to 19 s (bands at 122 k-points) on 16 vCPUs, summing to 76 s.", "r²SCAN+SOC single point with band energies, 3 runs (8 atoms, 64 k-points): from 12 s (bands at 3 k-points) to 25 s (bands at 10 k-points) on 4 vCPUs (Intel Xeon), summing to 50 s.", "Gaussian-process model of a hybrid's correction to the bands, 3 runs: 1 s each on 4 vCPUs (AMD EPYC), summing to 3 s.", "HSE06+SOC single point with band energies, 2 runs (8 atoms, 36 k-points, light settings): 32 s (bands at 16 k-points) and 58 s (bands at 20 k-points) on 16 vCPUs.", "r²SCAN+SOC single point with band energies, 2 runs (8 atoms, 64 k-points): 37 s (bands at 111 k-points) and 44 s (bands at 112 k-points) on 16 vCPUs (Intel Xeon).", "BoltzTraP2, band interpolation and Boltzmann transport, 3 runs (8 atoms, 7 bands): from 31 s to 55 s (both of those: 642 irreducible k-points) on 4 vCPUs (Intel Xeon), summing to 2.3 min.", "BoltzTraP2, band interpolation and search for valleys (8 atoms, 7 bands, 425 irreducible k-points): 26 s on 4 vCPUs (Intel Xeon).", "Together these used 80 vCPU-minutes."]}}